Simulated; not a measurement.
{"formula": "ScIn2Sn", "space_group": "P4/mmm", "property": "electric field gradients and quadrupole couplings", "method": {"name": "r²SCAN", "program": "dft", "known_error": "In our tests on 74 crystals, 83 quadrupole couplings of various elements lay typically 10% from the measured ones, and within 25% four times in five, though small ones can be far off."}, "notes": ["The gradients are for atoms at rest. Vzz is the tensor's principal value of largest size. A coupling is the size of eQVzz/h, for the isotope's tabulated quadrupole moment Q (Stone, IAEA, INDC(NDS)-0833, 2021).", "Spin–orbit coupling is left out, which can move the gradients at and beside In and Sn. In our tests it moved some heavy elements' by next to nothing, and Bi's in Bi₂Se₃ by over half.", "The remaining notes are on the crystal's structure and ground state.", "r²SCAN puts grey tin, the reference for Sn, about 0.1 eV per atom too far below white tin, the metal (against the real difference in Mehl et al., arXiv:2010.07168). So a metal's formation energy can be about 0.1 eV too high for each Sn atom, as our fit to measured intermetallics also finds, with a wide scatter. That changes its energy above the hull only where elemental Sn is a competing phase."], "caution": "Some of these results are doubtful; see the notes after them.", "values": {"sites": {"Sc": {"Vzz_1e21_V_per_m2": 0.54, "asymmetry": 0.0, "isotope": "45Sc", "quadrupole_coupling_size_MHz": 2.88, "highest_NQR_line_MHz": 0.616}, "In": {"Vzz_1e21_V_per_m2": 6.88, "asymmetry": 0.63, "Vzz_axis": "at right angles to c", "isotope": "115In", "quadrupole_coupling_size_MHz": 128, "highest_NQR_line_MHz": 20.7}, "Sn": {"Vzz_1e21_V_per_m2": 20.7, "asymmetry": 0.0}}}, "structure": {"cell": {"a": 4.402, "c": 4.799}, "sites": [["Sc", "1a", 0, 0, 0], ["In", "2e", 0, 0.5, 0.5], ["Sn", "1c", 0.5, 0.5, 0]], "relaxed_in": "r²SCAN", "starting_structure": "a calculated one, made by putting other elements into a structure from the Materials Project or the Crystallography Open Database and relaxing it with the learned potential PET-OMat"}, "ground_state": {"method": "r²SCAN", "program": "dft", "energy_above_hull_meV_per_atom": 38, "magnetic_order": "none"}, "notes_on_the_results": {"notes": ["By Löwdin's projections, In's p orbital along the axis of Vzz holds 0.61 electrons, and the two across it 0.75 each on average. These counts move charge from anions to cations, so they compare only between sites with like neighbours, and to about 0.03 electron. In our tests an imbalance of under 0.2 electron followed the gradient poorly.", "At Sc and Sn, a coarser mesh of k-points may change the gradient by up to a quarter, or by 0.04 × 10²¹ V/m² where it is small."]}, "run_times": {"this_property": ["r²SCAN single point with electric field gradients (4 atoms, 10,368 k-points): 16 s on 16 vCPUs (AMD EPYC).", "r²SCAN single point with electric field gradients (4 atoms, 4,056 k-points): 21 s on 4 vCPUs (AMD EPYC).", "r²SCAN single point (4 atoms, 2,178 k-points): 20 s on 4 vCPUs (AMD EPYC).", "Together these used 7.0 vCPU-minutes."]}}